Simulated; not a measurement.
{"formula": "BePH3", "space_group": "C2", "property": "orbital make-up of the electronic states", "method": {"name": "r²SCAN+rVV10, with Löwdin's projections of the states", "program": "our DFT code", "known_error": "In our tests on 61 crystals, our DFT code and VASP agreed within 0.05 eV on a centre and 1 point on a share nine times in ten, but another choice of orbitals often changes a share by 10 to 60% of itself, and typically moves a centre by 0.1 eV, or by 0.3 for an early metal's d and 0.7 for a metal's p."}, "notes": ["Our DFT code projects the states on free atoms' orbitals, made orthogonal by Löwdin's method, and our own script averages over energy, so counts and shares are approximate.", "A shell's centre is the mean energy of the middle 80% of its filled states, over all its element's atoms, and its marks are the means around their 10% and 90% points. Its count includes its share of the bonds, so a formally empty shell has one too.", "Energies are from the valence-band top, and states are counted down to −12 eV, or −17 for P 3p. A shell may have gaps between its marks, so its centre is a mean and needn't be a level. Weight in a distant band can pull a mark far out, and the centre too.", "The shares of the highest filled and the lowest empty state are means over any states that are degenerate with them. Those within 0.3 eV can differ, since a flatter band nearby can outweigh that state.", "The remaining notes are on the crystal's structure and ground state.", "The gap in r²SCAN+rVV10 is typically 20 to 30% too narrow, by our tests."], "caution": "Some of these results are doubtful; see the notes after them.", "structure": {"cell": {"a": 8.772, "b": 6.863, "c": 4.462, "beta": 106.15}, "sites": [["Be", "4c", 0.1135, 0, 0.4931], ["P", "4c", 0.2393, 0.2733, 0.6142], ["H", "4c", 0.0384, 0.9885, 0.748], ["H", "4c", 0.1368, 0.3812, 0.7477], ["H", "4c", 0.1602, 0.7106, 0.0949]], "relaxed_in": "r²SCAN+rVV10", "starting_structure": "a calculated one from the Alexandria database"}, "values": {"filled_shells": {"P 3p": {"electrons_per_atom": 3.5, "centre_eV": -3.02, "lower_mark_eV": -5.0, "upper_mark_eV": -1.0}, "H 1s": {"electrons_per_atom": 1.0, "centre_eV": -4.72, "lower_mark_eV": -10.9, "upper_mark_eV": -1.7}}, "shares_within_0.3_eV_of_the_valence_band_top_percent": {"P 3p": 58, "H 1s": 14, "the rest": 28}, "shares_within_0.3_eV_of_the_conduction_band_bottom_percent": {"H 1s": 32, "P 3p": 25, "the rest": 43}, "shares_of_the_highest_filled_state_percent": {"P 3p": 59, "H 1s": 15, "the rest": 26}, "shares_of_the_lowest_empty_state_percent": {"H 1s": 33, "P 3p": 29, "the rest": 38}}, "ground_state": {"method": "r²SCAN+rVV10", "program": "our DFT code", "energy_above_hull_meV_per_atom": 51, "magnetic_order": "none"}, "notes_on_the_results": {"notes": ["The rest of the states lies in shells that aren't named, such as most elements' outer s, or in no orbital, as between the atoms. At the conduction-band bottom it is so large that the named shells are a poor description.", "The remaining notes are on the crystal's structure and ground state.", "The crystal's relaxation began in space group P1 with 10 atoms in the primitive cell, and ended within 0.03 Å of the higher symmetry of space group C2."]}, "run_times": {"this_property": ["Our DFT code, r²SCAN+rVV10 single point with density of states (10 atoms, 150 k-points, 1,573-point k-mesh for the density of states): 36 s on 16 vCPUs (Intel Xeon)."]}}